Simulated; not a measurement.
{"formula": "CoC4N6", "space_group": "Pnnm", "property": "surface energy and band edges", "of": {"face": "(0 1 0)", "termination": "N, with 2 C at 0.51 Å beneath it as cut"}, "method": {"name": "r²SCAN on a slab, with HSE06 for the band edges that are marked so", "program": "dft", "known_error": "Magnets with a gap are untested, and on ten faces of other crystals ionisation energies were on average 0.8 eV too low in r²SCAN and 0.4 eV off in HSE06, and up to 1.7 and 1.1 too low."}, "notes": ["The slab was started in the crystal's magnetic order, and no other was tried at the face.", "The band edges are the crystal's own, and leave out the face's states in the gap.", "The moments are sizes, for each element's outermost atoms, however deep those lie. Each is within a sphere whose radius is about 0.4 of its atom's shortest bond, so a change in that bond at the face changes the value by that alone.", "The cut breaks 4.5 Co–N (2.18 Å) bonds per nm², for the two new faces together.", "The slab's atoms weren't shaken in DFT, so any distortion that orders the orbitals at the face may have been missed. In our tests with a U on six faces whose ions have a choice of orbitals, shaking lowered two surface energies, by 12 and 23%.", "The slab is bare and stoichiometric. A learned potential (PET-OMat) chose its cut and starting positions, from which r²SCAN relaxed it, with its middle held. A reconstruction may have been missed.", "The remaining notes are on the crystal's structure and ground state.", "r²SCAN can choose the wrong magnetic order, or give one to a crystal that really has none."], "caution": "The crystal's structure or ground state is in some doubt; see the notes after the results.", "values": {"surface_energy_J_per_m2": 0.17, "ionisation_energy_eV": 6.38, "electron_affinity_eV": 5.05, "ionisation_energy_hse06_eV": 7.59, "electron_affinity_hse06_eV": 3.61, "gap_at_face_eV": 1.17, "filled_surface_states_above_valence_top_eV": 0.16, "tensile_surface_stress_averaged_over_directions_N_per_m": 0.3, "outer_atoms_move_out_from_slab_middle_A": {"N": -0.42}, "moment_within_spheres_of_topmost_atoms_μB": {"Co": 2.51}, "their_moment_within_spheres_in_the_crystal_μB": {"Co": 2.56}}, "structure": {"cell": {"a": 6.029, "b": 7.057, "c": 7.38}, "sites": [["Co", "2a", 0, 0, 0], ["C", "8h", 0.2516, 0.3392, 0.1529], ["N", "4g", 0.1837, 0.2664, 0], ["N", "8h", 0.1964, 0.8945, 0.205]], "relaxed_in": "r²SCAN", "starting_structure": "a measured one from the Crystallography Open Database", "slab": {"atoms": 66, "thickness_A": 21.2, "surface_cell": {"a": 6.03, "b": 7.38, "gamma": 90.0}}}, "ground_state": {"method": "r²SCAN", "program": "dft", "energy_above_hull_meV_per_atom": 333, "magnetic_order": "ferromagnetic"}, "notes_on_the_results": {"notes": ["The remaining notes are on the crystal's structure and ground state.", "Without a U, the gap in r²SCAN of a compound with moments on an open d shell can be several times too narrow."]}, "run_times": {"this_property": ["The learned potential PET-OMat, first guess at the structure, which DFT may not use (22 atoms): 15 s on 4 vCPUs (Intel Xeon).", "The learned potential PET-OMat, screening and relaxations of candidate slabs, 4 runs: from 2.1 min (at most 96 atoms, 1 face) to 9.2 min (at most 96 atoms, 11 faces) on 16 vCPUs, summing to 22 min.", "r²SCAN relaxation in a fixed cell, 6 runs (spin-polarised, cell with vacuum): from 43 s (44 atoms, 9 k-points, 7 steps) to 84 s (110 atoms, 9 k-points, 4 steps) on 16 vCPUs (AMD EPYC), summing to 6.4 min.", "r²SCAN single point, 8 runs (spin-polarised): from 13 s (22 atoms, 128 k-points) to 2.1 min (110 atoms, 16 k-points, cell with vacuum) on 16 vCPUs, summing to 6.4 min.", "r²SCAN single point, 4 runs (spin-polarised): from 11 s (22 atoms, 36 k-points) to 68 s (44 atoms, 4 k-points, cell with vacuum) on 4 vCPUs (AMD EPYC), summing to 2.4 min.", "r²SCAN single point with band energies, 3 runs (spin-polarised, cell with vacuum): from 71 s (66 atoms, 9 k-points, bands at 16 k-points) to 3.5 min (110 atoms, 16 k-points, bands at 14 k-points) on 16 vCPUs (AMD EPYC), summing to 6.2 min.", "r²SCAN single point with band energies (22 atoms, 36 k-points, bands at 1 k-point, spin-polarised): 15 s on 4 vCPUs (AMD EPYC).", "HSE06 single point with band energies (22 atoms, 36 k-points, bands at 4 k-points, spin-polarised): 62 s on 16 vCPUs (AMD EPYC).", "HSE06 single point, 3 runs (spin-polarised, cell with vacuum): from 73 s (44 atoms, 4 k-points) to 5.1 min (66 atoms, 6 k-points) on 16 vCPUs (AMD EPYC), summing to 7.8 min.", "Together these used 13 vCPU-hours.", "These runs were for 3 cuts of its faces together."]}}